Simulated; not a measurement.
{"formula": "Ca2CoNbO6", "space_group": "P2_1/c", "property": "electric field gradients and quadrupole couplings", "method": {"name": "r²SCAN+U (U = 2.3 eV on Co)", "program": "dft", "known_error": "In our tests on 74 crystals, none a known magnet or with a U, 83 quadrupole couplings lay typically 10% from the measured ones, but small ones can be far off, and in four salts with nearly degenerate d orbitals Fe's Mössbauer splittings were mostly 1.6 to 3 times too large."}, "notes": ["The gradients are for atoms at rest. Vzz is the tensor's principal value of largest size. A coupling is the size of eQVzz/h, for the isotope's tabulated quadrupole moment Q (Stone, IAEA, INDC(NDS)-0833, 2021). A site's number counts its element's sites in the structure's order.", "The remaining notes are on the crystal's structure and ground state.", "In a compound of low-spin Fe, Co or Ni without moments, the gap in r²SCAN+U can be too wide as well as too narrow."], "values": {"sites": {"Ca": {"Vzz_1e21_V_per_m2": -1.99, "asymmetry": 0.62, "isotope": "43Ca", "quadrupole_coupling_size_MHz": 1.96, "highest_NQR_line_MHz": 0.404}, "Co": {"Vzz_1e21_V_per_m2": -0.3, "asymmetry": 0.26, "isotope": "59Co", "quadrupole_coupling_size_MHz": 3.08, "highest_NQR_line_MHz": 0.656}, "Nb": {"Vzz_1e21_V_per_m2": -1.02, "asymmetry": 0.46, "Vzz_axis": "at 28° to its shortest bond (to O)", "isotope": "93Nb", "quadrupole_coupling_size_MHz": 7.93, "highest_NQR_line_MHz": 1.3}, "O1": {"Vzz_1e21_V_per_m2": 6.1, "asymmetry": 0.31, "isotope": "17O", "quadrupole_coupling_size_MHz": 3.77, "highest_NQR_line_MHz": 1.11}, "O2": {"Vzz_1e21_V_per_m2": 6.07, "asymmetry": 0.31, "isotope": "17O", "quadrupole_coupling_size_MHz": 3.76, "highest_NQR_line_MHz": 1.11}, "O3": {"Vzz_1e21_V_per_m2": 6.14, "asymmetry": 0.16, "isotope": "17O", "quadrupole_coupling_size_MHz": 3.8, "highest_NQR_line_MHz": 1.13}}}, "structure": {"cell": {"a": 5.351, "b": 5.419, "c": 9.276, "beta": 124.98}, "sites": [["Ca", "4e", 0.2398, 0.0404, 0.7484], ["Co", "2a", 0, 0, 0], ["Nb", "2d", 0.5, 0, 0.5], ["O", "4e", 0.1682, 0.2147, 0.4623], ["O", "4e", 0.2465, 0.7079, 0.461], ["O", "4e", 0.3198, 0.0164, 0.2459]], "relaxed_in": "r²SCAN+U (U = 2.3 eV on Co)", "starting_structure": "a calculated one from the Alexandria database"}, "ground_state": {"method": "r²SCAN+U", "program": "dft", "energy_above_hull_meV_per_atom": 20, "magnetic_order": "none"}, "notes_on_the_results": {"notes": ["By Löwdin's projections, Nb's d orbitals hold 3.15 electrons, and dxy + dx²−y² − (dxz + dyz)/2 − dz² is −0.03, with z along the axis of Vzz. These counts move charge from anions to cations, so they compare only between sites with like neighbours, and to about 0.03 electron. A positive imbalance makes Vzz more positive, but uneven p orbitals, which aren't counted, often outweigh it."]}, "run_times": {"this_property": ["r²SCAN+U single point with electric field gradients (20 atoms, 200 k-points): 10 s on 16 vCPUs (AMD EPYC).", "r²SCAN+U single point (20 atoms, 200 k-points): 15 s on 16 vCPUs (AMD EPYC).", "Together these used 6.7 vCPU-minutes."]}}